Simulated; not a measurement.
{"formula": "NiWO4", "space_group": "P2/c", "property": "relaxed structure and ground state", "method": {"name": "vdW-DF-cx", "program": "VASP 6.6.1", "in_general": "The crystal is relaxed with density functional theory in VASP, a plane-wave PAW code, using vdW-DF-cx, a nonlocal van der Waals functional, with spin. DFT starts from a learned potential's guess (PET-MAD or PET-OMat) where that lies near the starting structure, and from the starting structure too where the guess goes far. A few collinear magnetic orders are tried wherever a moment survives, and the relaxation keeps the starting symmetry unless such an order lowers it. All this is at 0 K, for perfectly ordered crystals, without zero-point energy, spin–orbit coupling or a Hubbard U. VASP gives the energies, forces and stresses, and our own optimiser moves the atoms and the cell, with the stress corrected for the finite cutoff.", "caveats": ["This functional's exchange is a GGA's, which makes a magnetic insulator's gap far too narrow, or closes it. In our test rev-vdW-DF2 gave NiCl₂ 1.0 eV, where HSE06 gave 4.2."]}, "notes": ["This functional's exchange is a GGA's, which makes a magnetic insulator's gap far too narrow, or closes it. In our test rev-vdW-DF2 gave NiCl₂ 1.0 eV, where HSE06 gave 4.2."], "values": {"volume_Å3_per_atom": 10.45, "density_g_per_cm3": 8.12, "formation_energy_eV_per_atom": -1.751, "band_gap_eV": 0.97, "least_direct_gap_eV": 1.08, "magnetic_order": "antiferromagnetic", "net_spin_moment_μB_per_formula_unit": 0.0, "largest_atomic_spin_moment_μB": 1.45}, "structure": {"cell": {"a": 4.535, "b": 5.638, "c": 4.903, "beta": 89.82}, "sites": [["Ni", "2e", 0, 0.154, 0.25], ["W", "2f", 0.5, 0.678, 0.25], ["O", "4g", 0.2387, 0.1197, 0.5925], ["O", "4g", 0.2749, 0.3912, 0.0719]], "relaxed_in": "vdW-DF-cx", "starting_structure": "a measured one from the Crystallography Open Database", "before_relaxation": {"space_group": "P2/c", "cell": {"a": 4.599, "b": 5.661, "c": 4.907, "beta": 90.03}, "sites": [["Ni", "2e", 0, 0.1616, 0.25], ["W", "2f", 0.5, 0.6786, 0.25], ["O", "4g", 0.2356, 0.1228, 0.6047], ["O", "4g", 0.2759, 0.3895, 0.0796]]}}, "measured": ["Measured at an unlisted temperature: a = 4.599 Å, b = 5.661 Å, c = 4.907 Å and β = 90.03° (Weitzel, Zeitschrift für Kristallographie 144, 238, 1976; COD 8103678). The relaxed volume is 1.9% smaller. In the measured cell, the relaxed fractional coordinates put every atom within 0.07 Å of its measured place."], "notes_on_the_results": {"notes": ["Relaxed NiWO₄: space group P2/c, 12 atoms in the primitive cell, 10.45 Å³ per atom, 8.12 g/cm³", "Neighbours: Ni has 6 O (2 at 2.01, 2 at 2.02 and 2 at 2.04 Å) [NiO₆ octahedron, angles 81 to 97°]. W has 6 O (2 at 1.82, 2 at 1.92 and 2 at 2.10 Å) [WO₆ octahedron, uneven bonds, angles 76 to 102°]. O1 has 1 W at 1.82 Å and 2 Ni at 2.01 and 2.04 Å. O2 has 2 W at 1.92 and 2.10 Å and 1 Ni at 2.02 Å. The shortest Ni–Ni distance is 3.00 Å, W–W 3.17 Å and Ni–W 3.47 Å.", "Formation energy: −1.751 eV per atom, from ferromagnetic fcc Ni (space group Fm-3m), bcc W (space group Im-3m) and O₂ molecules.", "Magnetism: antiferromagnetic, with no net moment. Spins are parallel out to 3.00 Å, and opposed in all of the Ni–Ni pairs at 4.53 Å and in none at 4.61 Å. The spins form alternating (100) layers, 4.5 Å apart. The moments within atomic spheres, whose radii are about 0.4 of each atom's shortest bond and so grow with it, are Ni ±1.45, O1 ±0.08 μB.", "This is the lowest state found from 13 collinear starts. On the structure relaxed from parallel spins, rougher runs with fewer k-points give the states these energies in meV per Ni, by the share of Ni–Ni pairs that are opposed: this order (none at 3.00 Å, all at 4.54 Å and none at 4.62 Å), −40; none at 3.00 Å, none at 4.54 Å and all at 4.62 Å, −24; half at 3.00 Å, all at 4.54 Å and half at 4.62 Å, −22; none at 3.00 Å, all at 4.54 Å and all at 4.62 Å, −21; all at 3.00 Å, none at 4.54 Å and all at 4.62 Å, −15.2; parallel, 0. With each relaxed and with the full k-points, this state lies 41 meV per Ni below parallel spins. The list leaves out further states, from −19.1 up.", "Band gap (vdW-DF-cx): 0.97 eV, indirect. The least direct gap is 1.08 eV. That is in the zone of the magnetic cell, which is twice as large as the crystal's primitive cell and folds its bands."]}, "run_times": {"this_calculation": ["VASP, vdW-DF-cx single point, 10 runs (12 atoms): from 63 s (36 k-points, spin-polarised, light settings) to 5.4 min (144 k-points, spin-polarised) on 16 vCPUs, summing to 24 min.", "VASP, vdW-DF-cx single point, 11 runs (24 atoms, spin-polarised): from 2.4 min to 21 min (both of those: 36 k-points, light settings) on 32 vCPUs, summing to 73 min.", "The learned potential PET-OMat, finite-difference Hessian to precondition DFT's relaxation, 2 runs: 10 s (12 atoms) and 13 s (24 atoms) on 4 vCPUs.", "VASP, vdW-DF-cx relaxation (12 atoms, 72 k-points, spin-polarised, 5 steps): 8.1 min on 16 vCPUs (Intel Xeon).", "VASP, vdW-DF-cx relaxation (24 atoms, 36 k-points, spin-polarised, 3 steps): 13 min on 32 vCPUs (AMD EPYC).", "VASP, vdW-DF-cx single point with band energies (24 atoms, 72 k-points, bands at 175 k-points, spin-polarised): 24 min on 32 vCPUs (Intel Xeon).", "Together these used 67 vCPU-hours."]}}